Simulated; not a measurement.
{"formula": "Tl3AgPu2Se6", "space_group": "C2/m", "property": "band gap", "method": {"name": "HSE06, without phonons or spin–orbit coupling", "program": "dft", "known_error": "We have no test on such magnets, and in our tests on four magnetic dioxides of actinides HSE06 missed the measured gap by 0.3 eV on average."}, "notes": ["Whether the gap is direct is judged in the zone of the magnetic cell, which is twice as large as the crystal's primitive cell and folds its bands.", "Spin–orbit coupling, which is left out, may narrow or close this gap.", "In our tests on 202 insulators with thallium, it took 0.15 eV off the gap in the median, and up to 1.0.", "HSE06 with spin–orbit coupling isn't set up here for magnets.", "The remaining notes are on the crystal's structure and ground state.", "A partly filled 5f shell has several states in r²SCAN, and a calculation can end in one that is up to 0.1 eV per atom above the lowest, with another gap and another ranking of the magnetic orders.", "r²SCAN puts the filled 5f levels of plutonium too high and the empty ones too low, so the real gap may be much wider than r²SCAN's.", "The ground state's band edges weren't searched for again with spin–orbit coupling, so its gap with that may be too wide. The ground state's two gaps alone don't show whether spin–orbit coupling has inverted the bands.", "r²SCAN+rVV10 can choose the wrong magnetic order, or give one to a crystal that really has none."], "caution": "The crystal's structure or ground state is in some doubt; see the notes after the results.", "values": {"band_gap_eV": 0.56, "gap_type": "indirect", "least_direct_gap_eV": 0.64, "band_gap_with_spin_orbit_eV": null}, "structure": {"cell": {"a": 7.202, "b": 12.502, "c": 7.852, "beta": 107.54}, "sites": [["Tl", "2a", 0, 0, 0], ["Tl", "4g", 0, 0.3379, 0], ["Ag", "2d", 0, 0.5, 0.5], ["Pu", "4h", 0, 0.1675, 0.5], ["Se", "4i", 0.2286, 0, 0.6991], ["Se", "8j", 0.2406, 0.3286, 0.7092]], "relaxed_in": "r²SCAN+rVV10", "starting_structure": "a calculated one from the Alexandria database"}, "ground_state": {"method": "r²SCAN+rVV10", "program": "dft", "energy_above_hull_meV_per_atom": 40, "band_gap_eV": 0.3, "band_gap_with_spin_orbit_eV": 0.18, "magnetic_order": "antiferromagnetic"}, "notes_on_the_results": {"notes": ["The remaining notes are on the crystal's structure and ground state.", "The ground state's moments on plutonium are the spins alone, without the orbital moments that spin–orbit coupling brings. The real moments on plutonium, and their order, may be quite different, or they may vanish."]}, "run_times": {"this_property": ["HSE06 single point with band energies, 5 runs (24 atoms, 12 k-points, spin-polarised): from 30 min to 47 min (both of those: bands at 5 k-points) on 32 vCPUs (Intel Xeon), summing to 3.5 h.", "PBEsol+U single point, with its SCF unconverged (24 atoms, 4 k-points, spin-polarised): 1.8 min on 4 vCPUs (Intel Xeon).", "PBEsol+U single point, 2 runs (24 atoms, 4 k-points, spin-polarised): 34 s to 6.3 min each on 4 vCPUs (Intel Xeon).", "PBEsol+U search for the lowest filling of the orbitals (24 atoms, 4 k-points, spin-polarised, light settings): 5.2 min on 4 vCPUs (Intel Xeon).", "Together these used 112 vCPU-hours."]}}